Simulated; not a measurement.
{"step": "MoCp2(NH)* → MoCp(NH)* + (Cp)*", "abbreviations": {"Cp": "cyclopentadienyl, C5H5"}, "face": "β-Mo₂N(001)", "about": "Part of a network of reactions for the thermal atomic layer deposition of Mo2N on itself. The slab was cut from the crystal at rev-vdW-DF2's lattice (a = 4.244, c = 7.987 Å), and is 10.3 Å thick, with its lowest 67% of atoms held and Mo and N outermost. In rev-vdW-DF2 it had the lowest surface energy of 12 endings with the film's own formula, of 8 low-index faces that aren't polar, each in its smallest cell. In rev-vdW-DF2's tests of this slab with Cl, CO and an adatom, a finer k-mesh than the energies' moved an energy of adsorption by up to 0.03 eV (1.3%), a wider cell (where the site was the same) by 0.01 eV (0.4%), and more held layers by 0.01 eV (0.6%), where the percentages are of those energies' mean size. In rev-vdW-DF2 3.5% of the bulk crystal's phonon modes are imaginary, down to 125i cm⁻¹, so it may distort, though this slab didn't. By that functional's static energies this ending would take up more N wherever the film is stable, so a lone fragment here binds to a face that would probably be partly covered. Vibrations are taken on a rigid slab, so by the reduced mass the stretch of a bond to one of its N, other than H's, can be a quarter or more too low. The film is taken to be this form of the crystal, though it may grow in another, or be amorphous.", "method": "Plane-wave PAW DFT in our DFT code. rev-vdW-DF2 made the structures and vibrations, from starts that learned potentials proposed, and r²SCAN+rVV10, optB88-vdW and RPBE are single points on those structures. optB88-vdW is close kin to rev-vdW-DF2, so their agreement shows little, and RPBE has no dispersion, so it binds large fragments too weakly. A star marks what is adsorbed. Each fragment is alone in its cell on a clean face, where a film that grows is crowded and rough. Energies are electronic, with no zero-point energy unless they say so. The slab is Mo108N54, with its lowest 108 atoms held, in a cell of 1.62 nm² by 27.5 Å, with a dipole correction. Its k-mesh is 2×2 shifted for structures and 2×2 shifted for energies, which are extrapolated from a Gaussian smearing of 0.2 eV. Each energy had a search for lower electronic states. rev-vdW-DF2's also tested for a magnet, and the other methods have spin only where it found one. Wavenumbers are with the slab held still, so by the reduced mass the stretch of a bond to one of its atoms is too low, by up to about half where that atom is much the lighter. Reactants and products are each at their lowest found, and apart, from runs that aren't among those timed here. Atoms count as bonded within 1.22 times the sum of their covalent radii plus 0.1 Å, and hollows of different stacking aren't told apart.", "search": "The learned potential PET-MAD began 32 scans, and refined the lowest, which it also tried at 24 other places. Another learned potential climbed from 32 copies of the lowest tops. A second search began from a low pose of MoCp2(NH)* that DFT had relaxed. DFT tried 4 of the lowest paths, and a lower one may exist. Moves between sites and conformers are taken to be faster than the step. One calculator jumped between all these structures, which is the likely cause of any warning on its trajectory's energy.", "known_errors": ["Against 15 barriers of small molecules on Ru, Rh, Ir and NiAl, derived from measurements (three are those of functionals that match molecular beams, one of them RPBE), the mean absolute error was 0.41 eV (46% of the mean size) in rev-vdW-DF2, 0.50 (55%) in r²SCAN+rVV10, 0.35 (39%) in optB88-vdW and 0.16 (18%) in RPBE. On average rev-vdW-DF2 put the 7 from the gas 0.56 eV (77%) too low, the 5 splittings on the surface 0.29 eV (31%) too low and the 3 recombinations 0.28 eV (22%) too high. In rev-vdW-DF2, 29 differences between them of over 0.2 eV (0.87 on average) were 58% off, and 86% had the right sign. So rev-vdW-DF2 missed our pass mark (0.2 eV and 25%, with differences under 50% off and 85% right in sign). RPBE met it. Trends between faces are barely tested. No measured case had a halogen, a precursor or a large ligand, or was on Mo or a silicide.", "In all 26 whole reactions that were checked against tabulated enthalpies (of metal halides, carbonyls and RuO₄), all four methods put the way from the gaseous precursor to the film too far uphill, by a mean 1.6 to 1.9 eV a molecule (47% to 57% of the mean size). Their spread doesn't show this error, and how it's shared among the steps is unknown.", "A random 162 steps were searched again on PET-MAD alone, about three times as hard and from another seed. In rev-vdW-DF2 its top was over 0.1 eV lower (about 14% of a typical barrier) in 24, and that much higher in 11. Only 10 of the lower ones were converged saddles that lead to the products, and those were at most 0.5 eV lower.", "As a test of the program alone, VASP made r²SCAN+rVV10 single points on the same structures for 1099 steps of smaller fragments without spin. Its barriers differed from our DFT code's by a mean 0.004 eV (0.6% of their mean size), and by at most 0.03."], "outcome": "The top is a saddle that was converged on DFT's forces, with a negative curvature along its mode. DFT relaxations from its two sides gave the structures before and after it. Those could stop at 0.05 eV/Å, so either may be a shelf and no true minimum.", "top_above_the_reactants_eV": {"rev-vdW-DF2": 0.66, "r²SCAN+rVV10": 0.67, "optB88-vdW": 0.65, "RPBE": 0.62, "range": "0.05 eV, 8% of their mean size (0.02 eV without RPBE)"}, "reaction_energy_eV": {"rev-vdW-DF2": -0.93, "r²SCAN+rVV10": -0.97, "optB88-vdW": -0.93, "RPBE": -1.03, "range": "0.10 eV, 10% of their mean size (0.04 eV without RPBE)", "signs": "agree"}, "rates": {"about": "By transition-state theory, at kT/h over the highest in free energy of the top and the two sides, with no tunnelling, diffusion or count of equivalent paths. Where two fragments meet, a constant is per site, and is to be multiplied by both coverages. The adsorbate's atoms vibrate harmonically on a rigid slab, with imaginary modes and those under 50 cm⁻¹ raised to that, which understates the entropy of what is loosely bound.", "°C": [200, 300, 400], "forward": {"rev-vdW-DF2_zero_point_change_to_the_top_eV": -0.08, "rev-vdW-DF2_prefactor_over_the_top_at_300_°C_per_s": "4.8e+13", "log10_rate_constant_per_s": {"rev-vdW-DF2": [7.3, 8.5, 9.4], "r²SCAN+rVV10": [7.3, 8.5, 9.4], "optB88-vdW": [7.5, 8.7, 9.5], "RPBE": [7.8, 8.9, 9.7], "range": [0.5, 0.4, 0.3], "range_without_RPBE": [0.2, 0.2, 0.1]}}, "backward": {"rev-vdW-DF2_zero_point_change_to_the_top_eV": -0.09, "rev-vdW-DF2_prefactor_over_the_top_at_300_°C_per_s": "9.0e+12", "log10_rate_constant_per_s": {"rev-vdW-DF2": [-3.2, -0.3, 1.7], "r²SCAN+rVV10": [-3.7, -0.7, 1.4], "optB88-vdW": [-3.0, -0.2, 1.8], "RPBE": [-3.7, -0.8, 1.3], "range": [0.7, 0.6, 0.5], "range_without_RPBE": [0.7, 0.5, 0.4]}}}, "in_rev-vdW-DF2": {"apart": {"MoCp2(NH)*": "Mo to 2 Mo and 1 N; C to 1 Mo (×2); C to 2 Mo (×2); H to 1 Mo (×2); N to 1 Mo", "MoCp(NH)*": "Mo to 4 Mo and 1 N; N to 2 Mo", "(Cp)*": "C to 1 Mo (×2); C to 2 Mo (×2); H to 1 Mo (×2)"}, "along_the_path": {"before": {"eV_against_the_top_on_the_structures_mesh": -0.04, "parting_Mo1–C8_Å": 2.4, "bonded": "Mo to 3 Mo and 1 N; C to 2 Mo; C to 1 Mo (×4); N to 1 Mo"}, "top": {"eV_against_the_top_on_the_structures_mesh": 0.0, "parting_Mo1–C8_Å": 2.53, "bonded": "Mo to 4 Mo and 1 N; C to 2 Mo (×2); C to 1 Mo (×3); N to 1 Mo"}, "after": {"eV_against_the_top_on_the_structures_mesh": -0.76, "parting_Mo1–C8_Å": 3.5, "bonded": "Mo to 4 Mo and 1 N; C to 2 Mo (×2); C to 1 Mo (×3); N to 1 Mo"}}, "at_the_top": {"bonds_to_the_slab_Å": {"Mo1–N(s)": [2.12], "Mo1–Mo(s)": [2.65, 2.96, 3.11, 3.31], "C2–Mo(s)": [2.48, 2.61], "C4–Mo(s)": [2.38], "C6–Mo(s)": [2.24], "C8–Mo(s)": [2.19], "C10–Mo(s)": [2.4, 2.53], "N22–Mo(s)": [1.93]}, "own_bonds_Å": {"C2–C4": 1.46, "C4–C6": 1.49, "Mo1–C8": 2.53, "C6–C8": 1.53, "C2–C10": 1.49, "C8–C10": 1.51, "Mo1–C12": 2.38, "Mo1–C14": 2.33, "C12–C14": 1.42, "Mo1–C16": 2.28, "C14–C16": 1.44, "Mo1–C18": 2.33, "C16–C18": 1.43, "Mo1–C20": 2.38, "C12–C20": 1.42, "C18–C20": 1.44, "Mo1–N22": 2.01}, "bader_charge_e": -1.15, "bader_charges_e": {"Mo1": 1.22, "C2": -0.23, "C4": -0.22, "C6": -0.21, "C8": -0.31, "C10": -0.24, "C12": -0.09, "C14": -0.15, "C16": -0.16, "C18": -0.17, "C20": -0.17, "N22": -1.16}, "work_function_eV": {"clean": 4.16, "with_it": 3.5}, "d_band_centre_of_the_bonded_atoms_when_clean_eV": -0.3, "largest_move_of_a_slab_atom_Å": 0.5, "wavenumbers_cm-1": "73i 54 68 78 85 131 158 174 187 206 245 294 317 336 352 384 428 446 494 555 568 580 616 681 691 712 736 748 763 766 772 781 816 835 840 848 861 873 887 905 932 964 976 1003 1012 1024 1041 1085 1106 1188 1211 1226 1254 1272 1321 1335 1390 1401 2723 2993 3045 3050 3081 3104 3112 3130 3140 3147 3374", "structure_Å": "Mo1 0.00 0.00 1.86; C2 4.71 0.84 1.79; H3 5.38 1.52 2.32; C4 4.91 -0.61 1.81; H5 5.75 -1.05 2.35; C6 3.58 -1.30 1.78; H7 3.47 -2.18 2.42; C8 2.52 -0.21 1.92; H9 1.95 -0.31 2.87; C10 3.25 1.12 1.77; H11 2.87 1.98 2.33; C12 -1.44 -0.06 3.75; H13 -1.95 -0.97 4.03; C14 -0.14 0.33 4.16; H15 0.49 -0.21 4.86; C16 0.18 1.57 3.50; H17 1.08 2.16 3.66; C18 -0.95 1.95 2.71; H19 -1.10 2.92 2.22; C20 -1.95 0.93 2.86; H21 -2.97 0.96 2.46; N22 -0.21 -2.00 1.73; H23 -0.30 -2.71 2.45; Mo(s) -0.33 -2.10 -0.20; Mo(s) -0.36 2.18 -0.34; N(s) -0.44 0.10 -0.22; Mo(s) -2.57 0.08 -0.23; Mo(s) 1.78 0.23 -0.09; Mo(s) 3.87 2.11 -0.32; Mo(s) 5.98 0.08 -0.20; Mo(s) 3.85 -2.02 -0.33"}}, "notes": ["Whatever has over nine atoms other than H is in a wider cell than the rest. Each energy is taken against its own cell's clean slab."], "doubts": ["Some of these results are doubtful; see the notes after them."], "notes_on_the_results": {"doubts": ["MoCp2(NH)* had the program's warning on its electronic state: density in vacuum.", "MoCp2(NH)* has a ring that lies on the slab, and holds its Mo by only one carbon, so it's well on the way to splitting."]}, "run_times": ["a search for a fragment's poses with the learned potential PET-MAD (185 atoms): 1,710 s on 16 vCPUs (AMD EPYC).", "a search for a step's saddles with the learned potential PET-MAD, 2 runs (185 atoms): 2,745 to 5,148 s each on 16 vCPUs (Intel Xeon).", "rev-vdW-DF2 search for a saddle and its ends in our DFT code, with the learned potential PET-MAD choosing the steps, 3 runs (185 atoms): 3,007 to 4,211 s each on 16 vCPUs (AMD EPYC, Intel Xeon).", "rev-vdW-DF2 relaxation of a slab in our DFT code (162 atoms): 446 s on 16 vCPUs (Intel Xeon).", "rev-vdW-DF2 single point on a slab in our DFT code, with a search for lower electronic states, 3 runs (162 to 185 atoms): 73 to 807 s each on 16 vCPUs (AMD EPYC, Intel Xeon).", "r²SCAN+rVV10 single point on a slab in our DFT code, with a search for lower electronic states, 2 runs (162 to 185 atoms): 229 to 826 s each on 16 vCPUs (AMD EPYC, Intel Xeon).", "optB88-vdW single point on a slab in our DFT code, with a search for lower electronic states, 2 runs (162 to 185 atoms): 88 to 195 s each on 16 vCPUs (Intel Xeon).", "RPBE single point on a slab in our DFT code, with a search for lower electronic states, 2 runs (162 to 185 atoms): 68 to 82 s each on 16 vCPUs (AMD EPYC).", "searches for saddles and their ends with a learned potential, and not DFT (185 atoms): 39 s on one shared H100.", "rev-vdW-DF2 force constants of an adsorbate by finite differences in our DFT code, 4 runs (185 atoms): 1,324 to 6,003 s each on 16 vCPUs (AMD EPYC, Intel Xeon)."]}